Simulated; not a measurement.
{"formula": "TiICl2", "space_group": "P-1", "property": "orbital make-up of the electronic states", "method": {"name": "r²SCAN+U+rVV10 (U = 1.4 eV on Ti), with Löwdin's projections of the states", "program": "our DFT code", "known_error": "In our tests on eleven compounds of Cr to Ni, VASP's U, which acts on other orbitals than our DFT code's, gave the d states 1 to 9 points more of the valence edge, in one made the lowest empty state another band's, and moved the d states' centre up by up to 0.4 eV and the anion's p down by up to 0.6 in the five where those were compared, while another choice of orbitals often changes a share by 10 to 60% of itself."}, "notes": ["Our DFT code projects the states on free atoms' orbitals, made orthogonal by Löwdin's method, and our own script averages over energy, so counts and shares are approximate.", "A shell's centre is the mean energy of the middle 80% of its filled states, over all its element's atoms, and its marks are the means around their 10% and 90% points. Its count includes its share of the bonds, so a formally empty shell has one too.", "Energies are from the valence-band top, and states are counted down to −17 eV. A shell may have gaps between its marks, so its centre is a mean and needn't be a level. Weight in a distant band can pull a mark far out, and the centre too.", "The U lowers the filled states of the shell that it acts on and raises the empty ones, so these figures depend on its size.", "The shares of the highest filled and the lowest empty state are means over any states that are degenerate with them. Those within 0.3 eV can differ, since a flatter band nearby can outweigh that state.", "The rest of the states lies in shells that aren't named, such as most elements' outer s, or in no orbital, as between the atoms. Most metals' empty p shells aren't projected on, so their neighbours' counts and shares take in part of that weight.", "These states are calculated without spin–orbit coupling, which would split I 5p.", "The remaining notes are on the crystal's structure and ground state.", "In our tests on five chlorides and bromides, the gap in r²SCAN with a U was up to 1.5 eV too narrow.", "r²SCAN+U+rVV10 can choose the wrong magnetic order, or give one to a crystal that really has none.", "A U can give moments to a compound with one d electron that really has none, as it does the metal SrVO₃, and VO₂, whose ions really pair."], "caution": "The crystal's structure or ground state is in some doubt; see the notes after the results.", "structure": {"cell": {"a": 6.17, "b": 6.722, "c": 7.315, "alpha": 63.55, "beta": 66.81, "gamma": 62.92}, "sites": [["Ti", "2i", 0.1685, 0.1631, 0.5002], ["I", "2i", 0.2449, 0.5941, 0.2459], ["Cl", "2i", 0.0613, 0.7921, 0.7205], ["Cl", "2i", 0.4362, 0.0526, 0.7167]], "relaxed_in": "r²SCAN+U+rVV10 (U = 1.4 eV on Ti)", "starting_structure": "a calculated one, made by putting other elements into a structure from the Materials Project or the Crystallography Open Database and relaxing it with the learned potential PET-OMat"}, "values": {"filled_shells": {"Ti 3d": {"electrons_per_atom": 2.5, "centre_eV": -2.18, "lower_mark_eV": null, "upper_mark_eV": -0.1}, "I 5p": {"electrons_per_atom": 5.3, "centre_eV": -1.65, "lower_mark_eV": -3.5, "upper_mark_eV": -0.8}, "Cl 3p": {"electrons_per_atom": 5.4, "centre_eV": -3.42, "lower_mark_eV": -4.6, "upper_mark_eV": -2.0}}, "shares_within_0.3_eV_of_the_valence_band_top_percent": {"Ti 3d": 74, "Cl 3p": 12, "I 5p": 12, "the rest": 2}, "shares_within_0.3_eV_of_the_conduction_band_bottom_percent": {"Ti 3d": 87, "Cl 3p": 9, "I 5p": 2, "the rest": 2}, "shares_of_the_highest_filled_state_percent": {"Ti 3d": 55, "I 5p": 24, "Cl 3p": 19, "the rest": 2}, "shares_of_the_lowest_empty_state_percent": {"Ti 3d": 87, "Cl 3p": 10, "I 5p": 1, "the rest": 3}, "other_spins_edge_below_the_valence_band_top_eV": 0.67, "other_spins_edge_above_the_conduction_band_bottom_eV": 0.6, "top_and_bottom_have_opposite_spins": false}, "ground_state": {"method": "r²SCAN+U+rVV10", "program": "our DFT code", "energy_above_hull_meV_per_atom": 9, "magnetic_order": "ferromagnetic", "kind_of_order_is_decided_in_this_method": false}, "notes_on_the_results": {"notes": ["Part of Ti 3d lies far down, among the s bands, which pull its lower mark down to −6.4 eV, so that isn't given as a value.", "The remaining notes are on the crystal's structure and ground state.", "The magnetic order is undecided, since the lowest states are too close to rank with confidence.", "The gap depends on the order: in r²SCAN+U+rVV10 and on the same k-points, another state, with opposed spins and no net moment, has a gap that is 0.07 eV wider.", "The electrons with a U may settle in several states, and this is the lowest that a search found in this cell."]}, "run_times": {"this_property": ["Our DFT code, r²SCAN+U+rVV10 single point with density of states (8 atoms, 100 k-points, 990-point k-mesh for the density of states, spin-polarised): 85 s on 16 vCPUs (Intel Xeon)."]}}